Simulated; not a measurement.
{"formula": "PtAgSb", "space_group": "F-43m", "property": "Mössbauer parameters", "of": {"nucleus": "121Sb"}, "method": {"name": "r²SCAN", "program": "dft", "known_error": "In our tests its isomer shifts missed 16 measured ones by 0.5 mm/s on average, and its quadrupole couplings missed 83 measured ones of various elements, three of them Sb's, by 10% in the median."}, "notes": ["The parameters are for atoms at rest. Velocities are for the γ ray of 37.13 keV.", "The isomer shift is against InSb, from the density at the nucleus by a straight line that is fitted to the measured shifts of 16 sites. In our tests that line put InSb itself at +0.47 mm/s, and not at zero. How well it ranks similar crystals hasn't been tested.", "The values leave out spin–orbit coupling."], "structure": {"cell": {"a": 6.315}, "sites": [["Pt", "4a", 0, 0, 0], ["Ag", "4c", 0.25, 0.25, 0.25], ["Sb", "4d", 0.75, 0.75, 0.75]], "relaxed_in": "r²SCAN", "starting_structure": "a calculated one from the Alexandria database"}, "values": {"sites": {"Sb": {"isomer_shift_mm_per_s": -0.12, "quadrupole_coupling_mm_per_s": 0}}}, "ground_state": {"method": "r²SCAN", "program": "dft", "energy_above_hull_meV_per_atom": 100, "magnetic_order": "none"}, "notes_on_the_results": {"notes": ["By Löwdin's projections, Sb's valence shell holds 1.74 s and 3.43 p electrons. These counts move charge from anions to cations, so they compare only between sites with like neighbours, and to about 0.03 electron. In a few test crystals an s electron was worth about −19 mm/s of shift, and a p electron +1."]}, "run_times": {"this_property": ["r²SCAN single point with electric field gradients, 2 runs (3 atoms): 17 s (18×18×18 k-mesh) and 33 s (25×25×25 k-mesh) on 4 vCPUs (Intel Xeon).", "r²SCAN single point (3 atoms, 15×15×15 k-mesh): 18 s on 4 vCPUs (Intel Xeon).", "Together these used 4.5 vCPU-minutes."]}}